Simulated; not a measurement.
{"formula": "C11H19Cl4N3O2Sn", "space_group": "P-1", "property": "Mössbauer parameters", "of": {"nucleus": "119Sn"}, "method": {"name": "r²SCAN+rVV10", "program": "dft", "known_error": "In our tests its isomer shifts missed 27 measured ones by 0.12 mm/s on average, and its splittings were typically a quarter off, and too large for tin(II)."}, "notes": ["The parameters are for atoms at rest. Velocities are for the γ ray of 23.87 keV. The splitting has the sign of eQVzz, for the excited level's tabulated quadrupole moment Q of −132 mb (Stone, IAEA, INDC(NDS)-0833, 2021).", "The isomer shift is against CaSnO₃ or SnO₂, from the density at the nucleus by a straight line that is fitted to the measured shifts of 27 sites. How well it ranks similar crystals hasn't been tested.", "Spin–orbit coupling is left out, which can move the gradients at and beside Sn. In our tests it moved some heavy elements' by next to nothing, and Bi's in Bi₂Se₃ by over half.", "The remaining notes are on the crystal's structure and ground state.", "In a crystal of molecules, the gap in r²SCAN+rVV10 was typically 35 to 45% narrower than by G₀W₀ in our tests."], "structure": {"cell": {"a": 7.262, "b": 9.893, "c": 12.292, "alpha": 87.27, "beta": 80.63, "gamma": 84.7}, "sites": [["N", "2i", 0.0663, 0.2258, 0.1111], ["N", "2i", 0.3317, 0.221, 0.9239], ["N", "2i", 0.4088, 0.7555, 0.2866], ["H", "2i", 0.0993, 0.5613, 0.1961], ["H", "2i", 0.1317, 0.1431, 0.8466], ["H", "2i", 0.1406, 0.7973, 0.245], ["H", "2i", 0.1525, 0.6827, 0.3597], ["H", "2i", 0.1653, 0.8938, 0.4452], ["H", "2i", 0.2135, 0.3125, 0.7054], ["H", "2i", 0.2452, 0.3768, 0.5684], ["H", "2i", 0.2664, 0.2915, 0.1936], ["H", "2i", 0.2711, 0.047, 0.4296], ["H", "2i", 0.303, 0.6207, 0.1169], ["H", "2i", 0.2981, 0.2019, 0.5947], ["H", "2i", 0.3212, 0.5042, 0.2294], ["H", "2i", 0.3237, 0.9554, 0.2463], ["H", "2i", 0.3856, 0.9026, 0.4871], ["H", "2i", 0.4085, 0.6761, 0.4476], ["H", "2i", 0.4597, 0.0656, 0.7049], ["H", "2i", 0.5058, 0.2937, 0.0216], ["H", "2i", 0.4936, 0.7474, 0.2098], ["H", "2i", 0.5011, 0.4385, 0.6582], ["Sn", "2i", 0.1923, 0.7531, 0.7586], ["C", "2i", 0.0266, 0.184, 0.0165], ["C", "2i", 0.167, 0.8591, 0.9823], ["C", "2i", 0.1622, 0.1803, 0.9227], ["C", "2i", 0.2202, 0.7097, 0.2766], ["C", "2i", 0.2367, 0.2614, 0.1151], ["C", "2i", 0.2384, 0.592, 0.2003], ["C", "2i", 0.2997, 0.9372, 0.4246], ["C", "2i", 0.3032, 0.3028, 0.6252], ["C", "2i", 0.3688, 0.2604, 0.0194], ["C", "2i", 0.3971, 0.9048, 0.3096], ["C", "2i", 0.5004, 0.3349, 0.6318], ["O", "2i", 0.208, 0.9024, 0.0661], ["O", "2i", 0.2786, 0.8487, 0.889], ["Cl", "2i", 0.0361, 0.6509, 0.6302], ["Cl", "2i", 0.1047, 0.9778, 0.6901], ["Cl", "2i", 0.2504, 0.5389, 0.8601], ["Cl", "2i", 0.5042, 0.7362, 0.6584]], "relaxed_in": "r²SCAN+rVV10", "starting_structure": "a measured one from the Crystallography Open Database"}, "values": {"sites": {"Sn": {"isomer_shift_mm_per_s": 0.56, "quadrupole_splitting_mm_per_s": -0.22, "Vzz_1e21_V_per_m2": 2.65, "asymmetry": 0.06, "Vzz_axis": "at 70° to its shortest bond (to O)"}}}, "ground_state": {"method": "r²SCAN+rVV10", "program": "dft", "energy_above_hull_meV_per_atom": 178, "magnetic_order": "none"}, "notes_on_the_results": {"notes": ["By Löwdin's projections, Sn's valence shell holds 1.00 s and 1.68 p electrons, of which the p orbital along the axis of Vzz holds 0.56 electrons, and the two across it 0.56 each on average. These counts move charge from anions to cations, so they compare only between sites with like neighbours, and to about 0.03 electron. In our tests an imbalance of under 0.2 electron followed the gradient poorly. In a few test crystals an s electron was worth about +3.6 mm/s of shift, and a p electron −0.4."]}, "run_times": {"this_property": ["r²SCAN+rVV10 single point with electric field gradients (80 atoms, 60 k-points): 76 s on 16 vCPUs (Intel Xeon).", "r²SCAN+rVV10 single point (80 atoms, 60 k-points): 1.8 min on 16 vCPUs (Intel Xeon).", "Together these used 49 vCPU-minutes."]}}